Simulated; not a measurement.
{"molecule": "Ni(EtCp)2", "what": "How bis(ethylcyclopentadienyl)nickel ionises, takes up an electron and breaks into ions, in the gas", "formula": "C14H18Ni", "ligands": {"EtCp": "ethylcyclopentadienyl"}, "about": "Each species is calculated as one molecule in vacuum, in its lowest form found. Molecules are chosen to fill series, and some have never been made.", "series": ["The ions of M(EtCp)2, in the gas", "The ions of Ni(EtCp)X, in the gas", "The ions of NiX2, in the gas", "The ions of Ni(EtCp)₂₋ₙHₙ, in the gas", "The ions of Ni(EtCp)₂₋ₙFₙ, in the gas", "The ions of Ni(EtCp)₂₋ₙ(OH)ₙ, in the gas", "Ions by the loss of EtCp from M(EtCp)2, in the gas", "Ions by the loss of EtCp from Ni(EtCp)X, in the gas", "Ions by the loss of X from Ni(EtCp)X, in the gas", "Ions by the loss of X from NiX2, in the gas"], "method": {"program": "PySCF 2.15.1, with density fitting. Our own code converges most of its orbitals, by direct minimisation, moves the atoms, and does some of its sums in a faster order.", "structures": "Relaxed in ωB97X-D3(BJ) and def2-TZVP (def2-SVP on C and H past 12 atoms), with core potentials beyond Kr, and with diffuse s and p functions for an anion. Differences of its forces gave the harmonic vibrations. Hirshfeld's charges and spins rest on spherical, spin-restricted Hartree–Fock atoms in their ground configurations, with fractional fillings.", "search": "A neutral's shapes, conformers and spins were searched with the learned potential OrbMol-v2, and then with DFT. Each ion was relaxed in its likely spins, first in def2-SVP, from the neutral's structure, from forms that the potential proposed and, with up to 8 atoms, from stretched and bent ones. It's the lowest form that any start reached, even if its bonds changed. Other isomers weren't searched for, and may lie lower.", "energies": "Differences of single points on those structures, with all electrons and scalar relativity (X2C), in x2c-TZVPPall with diffuse s, p and d functions (on H, x2c-TZVPall with a diffuse s). Each electronic state is the lowest found in ωB97X-D3(BJ), and the other methods start from it. Open shells are unrestricted, and so is a singlet where that was found to lower it. The main method is ωB97M-V, whose VV10 term is added after convergence, and B2GP-PLYP is a double hybrid. Each species has the spin that is lowest in ωB97M-V, unless all three other functionals put another lower. PBE0, and r²SCAN more so, tend to spread a hole or an extra electron too widely, which makes such ions too stable. An anion counts only if it holds its electron, in ωB97M-V and at its own structure, since the energy of one that doesn't depends on the basis.", "shared_terms": "Every method's value includes the same spin–orbit shift, from two-component X2C with Boettger's screening, in a split-valence basis, with 30% exact and 70% non-collinear Slater exchange, whose spin part is scaled where a transition metal's spin would otherwise change. In tests that scaling itself lowered a state by up to 0.14 eV (2% of an ionisation energy), and which states had it isn't recorded. The shift can also miss much of a degenerate level's lowering, which matters most in small radicals of heavy metals. Adiabatic values and thresholds are for 0 K, with the same unscaled zero-point energies. Vertical ones have none. An affinity is positive where the anion lies below the neutral.", "neutrals_whose_search_was_refined_in_PBE0-D3(BJ)_in_dft": ["Ni(EtCp)2", "Ni(EtCp)", "EtCp"]}, "checks_against_measurements": ["On 24 measured vertical ionisation energies of transition metals' compounds (d⁰ and d¹⁰ halides and oxides, metallocenes and two carbonyls), ωB97M-V is off by a mean of 0.22 eV (2.3%), which passes the limit of 5% that was set beforehand, as do its trends. Its mean signed error is -0.7%, and its largest is 0.64 eV. Its differences between related molecules are 32% off, and 27 of the 30 that are clearly not zero have the right sign. The other methods' mean errors are PBE0-D3(BJ) 3.5% on 24, r²SCAN-D4 4.2% on 24, B2GP-PLYP-D3(BJ) 4.2% on 24, CCSD(T) 1.6% on 16.", "On 23 measured adiabatic ionisation energies of transition metals' compounds (small oxides, carbonyls, Cp compounds and three monofluorides), ωB97M-V is off by a mean of 0.22 eV (2.9%), which passes the limit of 5% that was set beforehand, as do its trends. Its mean signed error is -1.8%, and its largest is 0.68 eV. Its differences between related molecules are 16% off, and 37 of the 38 that are clearly not zero have the right sign. The other methods' mean errors are PBE0-D3(BJ) 2.4% on 23, r²SCAN-D4 2.7% on 23, B2GP-PLYP-D3(BJ) 7.1% on 23, CCSD(T) 1.7% on 14.", "On 36 measured adiabatic electron affinities of transition metals' compounds (mostly oxides and carbonyls, with only two halides), ωB97M-V is off by a mean of 0.20 eV (9.8%), which passes the limit of 12% that was set beforehand, as do its trends. It had no case like this one, so this counts as unchecked.", "On 14 measured vertical detachment energies (two thirds of them of metal halides' closed-shell anions), ωB97M-V is off by a mean of 0.13 eV (2.7%), but that is too few to judge. It gave no value for 1 more. Its mean signed error is -2.0%, and its largest is 0.22 eV. Its differences between related molecules are 17% off, and 5 of the 5 that are clearly not zero have the right sign. The other methods' mean errors are PBE0-D3(BJ) 11.1% on 14, r²SCAN-D4 15.0% on 14, B2GP-PLYP-D3(BJ) 5.4% on 14, CCSD(T) 1.2% on 14.", "On 16 measured thresholds of dissociative ionisation (of halomethanes, three hydrides and three carbonyls), ωB97M-V is off by a mean of 0.25 eV (2.1%), which passes the limit of 3% that was set beforehand, as do its trends. It had no case like this one, so this counts as unchecked.", "Vertical affinities and the other thresholds have no check of their own."], "check_of_the_search": "120 of these molecules, of up to 25 atoms, were drawn at random and calculated again from other starts, with twice the search. Of 63 main-group ones, 59 kept their ionisation energies and adiabatic affinity within 0.05 eV (about 0.5% of an ionisation energy), and in 1 a value changed by over 0.2 eV or only one search found the ion. Of 57 with a transition metal, 54 kept their ionisation energies and adiabatic affinity within 0.05 eV (about 0.5% of an ionisation energy), and in none a value changed by over 0.2 eV or only one search found the ion.", "check_in_a_second_code": "Psi4 1.11 repeated ωB97M-V's single points for 56 small molecules drawn at random, from its own first guess and with no search for the electronic state. Of 99 adiabatic ionisation energies and affinities, 88 agree within 0.02 eV (about 0.2% of an ionisation energy, or 1% of an affinity), and 9 differ by over 0.1 eV. In 8 of those Psi4's total energies are the higher, as they would be if it stopped in a higher state. The median difference is 0.3 meV. ", "doubts": ["Some of these results are doubtful; see the notes after them."], "ionisation": {"vertical_ionisation_energy": {"eV": {"ωB97M-V": 6.6, "PBE0-D3(BJ)": 6.43, "r²SCAN-D4": 6.1, "B2GP-PLYP-D3(BJ)": 6.62}, "agreement": "They agree on its sign, and span 0.52 eV (8% of ωB97M-V's).", "of_which_eV": {"spin–orbit": 0.0}}, "adiabatic_ionisation_energy": {"eV": {"ωB97M-V": 6.24, "PBE0-D3(BJ)": 6.1, "r²SCAN-D4": 5.76, "B2GP-PLYP-D3(BJ)": 6.1}, "agreement": "They agree on its sign, and span 0.48 eV (8% of ωB97M-V's).", "of_which_eV": {"zero-point": 0.04, "spin–orbit": 0.0}}, "the_ion's_relaxation_from_the_neutral's_structure_in_ωB97M-V_eV": -0.4, "the_orbital_that_is_emptied_in_ωB97M-V": {"percent_on": {"C 2p": 72, "Ni 3d": 26}, "rms_radius_Å": 2.2, "without_that_electron_it_is_a": "doublet"}}, "attachment": {"vertical_electron_affinity": {"eV": {"ωB97M-V": 0.08, "PBE0-D3(BJ)": -0.02, "r²SCAN-D4": 0.02, "B2GP-PLYP-D3(BJ)": 0.61}, "agreement": "They leave its sign open, as one is within 0.05 eV of zero, and span 0.63 eV (788% of ωB97M-V's).", "of_which_eV": {"spin–orbit": 0.04}}, "adiabatic_electron_affinity": {"the_ion_is": "rearranged", "eV": {"ωB97M-V": 0.62, "PBE0-D3(BJ)": 0.57, "r²SCAN-D4": 0.45, "B2GP-PLYP-D3(BJ)": 1.21}, "agreement": "They agree on its sign, and span 0.76 eV (123% of ωB97M-V's).", "of_which_eV": {"zero-point": 0.1, "spin–orbit": 0.0}}, "anion's_vertical_detachment_energy": {"the_ion_is": "rearranged", "eV": {"ωB97M-V": 1.69, "PBE0-D3(BJ)": 1.5, "r²SCAN-D4": 1.42, "B2GP-PLYP-D3(BJ)": 2.29}, "agreement": "They agree on its sign, and span 0.87 eV (51% of ωB97M-V's).", "of_which_eV": {"spin–orbit": 0.0}}, "the_ion's_relaxation_from_the_neutral's_structure_in_ωB97M-V_eV": -0.47, "the_extra_electron's_orbital_in_the_relaxed_anion_in_ωB97M-V": {"percent_on": {"Ni 3d": 70, "C 2p": 21, "Ni 4s": 8}, "rms_radius_Å": 1.6, "without_that_electron_it_is_a": "triplet"}, "notes": ["Ni(EtCp)2⁻ has 2 stretched or broken Ni–C bonds (2.85, 2.92 Å).", "A spectrum is unlikely to show the adiabatic value, since that form is so unlike the neutral, and a barrier may lie between them."]}, "breaking": {"a_threshold_is": "The least energy that an electron has to bring, for two parts at rest in their lowest forms. An ion can appear later than that, since no barrier or rate of breaking is calculated, and attachment happens only at the molecule's resonances, which aren't calculated either. A negative threshold means that the step gives out energy. To break a bond into neutrals or an ion pair, an electron usually has to excite the molecule first, which can take several eV more than the energy given. Only the breaks that are listed were calculated, and another, such as one within a ligand or the loss of H2 or HX, may need less.", "breaks": [{"parts": [{"species": "Ni(EtCp)", "name": "(ethylcyclopentadienyl)nickel", "spins": {"Ni(EtCp)": "doublet", "Ni(EtCp)⁺": "triplet", "Ni(EtCp)⁻": "triplet"}, "in_ωB97M-V_eV": {"adiabatic ionisation energy": 6.67, "adiabatic electron affinity": 0.59}}, {"species": "EtCp", "name": "ethylcyclopentadienyl radical", "spins": {"EtCp": "doublet", "EtCp⁺": "triplet", "EtCp⁻": "singlet"}, "in_ωB97M-V_eV": {"adiabatic ionisation energy": 7.92, "adiabatic electron affinity": 1.67}}], "thresholds": [{"bond dissociation energy at 0 K": "Ni(EtCp)2 → Ni(EtCp) + EtCp", "eV": {"ωB97M-V": 3.46, "PBE0-D3(BJ)": 3.52, "r²SCAN-D4": 3.81, "B2GP-PLYP-D3(BJ)": 3.09}, "agreement": "They agree on its sign, and span 0.72 eV (21% of ωB97M-V's).", "of_which_eV": {"zero-point": -0.15, "spin–orbit": -0.03}}, {"dissociative ionisation": "e⁻ + Ni(EtCp)2 → Ni(EtCp)⁺ + EtCp + 2 e⁻", "eV": {"ωB97M-V": 10.13, "PBE0-D3(BJ)": 10.03, "r²SCAN-D4": 10.14, "B2GP-PLYP-D3(BJ)": 10.27}, "agreement": "They agree on its sign, and span 0.24 eV (2% of ωB97M-V's).", "of_which_eV": {"zero-point": -0.1, "spin–orbit": 0.0}, "dissociation_energy_of_Ni(EtCp)2⁺_into_these_in_ωB97M-V_eV": 3.89}, {"dissociative ionisation": "e⁻ + Ni(EtCp)2 → Ni(EtCp) + EtCp⁺ + 2 e⁻", "eV": {"ωB97M-V": 11.38, "PBE0-D3(BJ)": 11.34, "r²SCAN-D4": 11.57, "B2GP-PLYP-D3(BJ)": 10.89}, "agreement": "They agree on its sign, and span 0.68 eV (6% of ωB97M-V's).", "of_which_eV": {"zero-point": -0.13, "spin–orbit": -0.03}, "dissociation_energy_of_Ni(EtCp)2⁺_into_these_in_ωB97M-V_eV": 5.14}, {"dissociative attachment": "e⁻ + Ni(EtCp)2 → Ni(EtCp)⁻ + EtCp", "eV": {"ωB97M-V": 2.87, "PBE0-D3(BJ)": 2.79, "r²SCAN-D4": 2.94, "B2GP-PLYP-D3(BJ)": 2.4}, "agreement": "They agree on its sign, and span 0.54 eV (19% of ωB97M-V's).", "of_which_eV": {"zero-point": -0.2, "spin–orbit": -0.03}, "dissociation_energy_of_Ni(EtCp)2⁻_into_these_in_ωB97M-V_eV": 3.49}, {"dissociative attachment": "e⁻ + Ni(EtCp)2 → Ni(EtCp) + EtCp⁻", "eV": {"ωB97M-V": 1.79, "PBE0-D3(BJ)": 1.91, "r²SCAN-D4": 2.24, "B2GP-PLYP-D3(BJ)": 1.36}, "agreement": "They agree on its sign, and span 0.88 eV (49% of ωB97M-V's).", "of_which_eV": {"zero-point": -0.18, "spin–orbit": -0.03}, "dissociation_energy_of_Ni(EtCp)2⁻_into_these_in_ωB97M-V_eV": 2.41}, {"ion pair": "e⁻ + Ni(EtCp)2 → Ni(EtCp)⁺ + EtCp⁻ + e⁻", "eV": {"ωB97M-V": 8.46, "PBE0-D3(BJ)": 8.42, "r²SCAN-D4": 8.57, "B2GP-PLYP-D3(BJ)": 8.54}, "agreement": "They agree on its sign, and span 0.15 eV (2% of ωB97M-V's).", "of_which_eV": {"zero-point": -0.12, "spin–orbit": 0.0}}]}], "notes": ["In ωB97M-V the lowest dissociative ionisation here is e⁻ + Ni(EtCp)2 → Ni(EtCp)⁺ + EtCp + 2 e⁻, at 10.13 eV. It's the lowest in the other methods too.", "In ωB97M-V the lowest dissociative attachment here is e⁻ + Ni(EtCp)2 → Ni(EtCp) + EtCp⁻, at 1.79 eV. It's the lowest in the other methods too."]}, "structures": [{"species": "Ni(EtCp)2", "spin": "triplet", "⟨S²⟩_in_ωB97M-V": 2.01, "spins_relaxed": ["singlet", "triplet"], "electronic_energies_of_other_low_spins_over_this_one_eV": {"singlet": {"ωB97M-V": 0.44, "PBE0-D3(BJ)": 0.4, "r²SCAN-D4": 0.34, "B2GP-PLYP-D3(BJ)": 0.4, "note": "This is a mixture of spins (⟨S²⟩ is 1.01 in ωB97M-V), so the pure singlet's gap may differ much. It's probably about twice as large."}}, "in_ωB97X-D3(BJ)": {"parts": [{"part": "Ni", "count": 1, "Hirshfeld_charge_e": 0.22, "Hirshfeld_spin": 1.33}, {"part": "EtCp", "count": 2, "distances_Å": {"Ni–C": [2.186, 2.188, 2.19, 2.198, 2.201]}, "Hirshfeld_charge_e": -0.11, "Hirshfeld_spin": 0.34}], "angles_degrees": {"EtCp–Ni–EtCp": [179]}, "zero_point_energy_eV": 7.683, "atoms_Å": "Ni 0.000 0.000 0.000; C 0.137 1.899 1.078; C 1.431 1.551 0.586; C 2.656 1.302 1.428; C 3.690 0.389 0.771; C 1.343 1.508 -0.837; C 0.007 1.830 -1.217; C -0.739 2.073 -0.032; H -0.133 2.008 2.129; H 2.340 0.872 2.393; H 3.126 2.272 1.670; H 4.094 0.837 -0.151; H 3.243 -0.582 0.503; H 4.539 0.202 1.447; H 2.154 1.257 -1.520; H -0.377 1.866 -2.237; H -1.798 2.325 0.019; C -1.603 -1.481 0.098; C -0.802 -1.596 1.272; C -1.282 -1.396 2.687; C -0.174 -1.058 3.683; C 0.514 -1.952 0.852; C 0.520 -2.058 -0.570; C -0.790 -1.768 -1.036; H -2.659 -1.208 0.078; H -2.044 -0.599 2.692; H -1.802 -2.313 3.019; H 0.371 -0.152 3.372; H 0.558 -1.877 3.763; H -0.586 -0.883 4.689; H 1.373 -2.107 1.504; H 1.383 -2.302 -1.190; H -1.112 -1.749 -2.078"}}, {"species": "Ni(EtCp)2⁺", "spin": "doublet", "⟨S²⟩_in_ωB97M-V": 0.78, "spins_relaxed": ["doublet", "quartet"], "starts_relaxed": {"by the learned potential": 36, "by DFT": 4}, "in_ωB97X-D3(BJ)": {"parts": [{"part": "Ni", "count": 1, "Hirshfeld_charge_e": 0.23, "Hirshfeld_spin": 0.68}, {"part": "EtCp", "count": 1, "distances_Å": {"Ni–C": [2.077, 2.081, 2.099, 2.122, 2.123]}, "Hirshfeld_charge_e": 0.38, "Hirshfeld_spin": 0.16}, {"part": "EtCp", "count": 1, "distances_Å": {"Ni–C": [2.067, 2.088, 2.111, 2.114, 2.124]}, "Hirshfeld_charge_e": 0.39, "Hirshfeld_spin": 0.16}], "angles_degrees": {"EtCp–Ni–EtCp": [179]}, "zero_point_energy_eV": 7.725, "atoms_Å": "Ni 0.000 0.000 0.000; C 0.311 1.729 1.192; C 1.484 1.385 0.439; C 2.850 1.131 1.003; C 3.619 2.447 1.192; C 1.151 1.500 -0.964; C -0.218 1.796 -1.065; C -0.748 1.922 0.281; H 0.240 1.743 2.280; H 3.408 0.467 0.325; H 2.754 0.610 1.968; H 3.092 3.118 1.887; H 3.742 2.976 0.235; H 4.620 2.248 1.602; H 1.837 1.320 -1.792; H -0.794 1.900 -1.984; H -1.785 2.145 0.533; C -0.063 -1.735 1.207; C 0.782 -1.936 0.041; C 2.228 -2.332 0.083; C 2.992 -2.092 -1.216; C -0.045 -1.806 -1.116; C -1.338 -1.420 -0.683; C -1.356 -1.424 0.766; H 0.277 -1.783 2.241; H 2.711 -1.817 0.928; H 2.255 -3.406 0.341; H 2.946 -1.035 -1.521; H 2.591 -2.700 -2.040; H 4.051 -2.363 -1.095; H 0.284 -1.892 -2.151; H -2.192 -1.200 -1.325; H -2.215 -1.180 1.391"}}, {"species": "Ni(EtCp)2⁻", "spin": "doublet", "⟨S²⟩_in_ωB97M-V": 0.76, "spins_relaxed": ["doublet", "quartet"], "starts_relaxed": {"by the learned potential": 32, "by DFT": 4}, "in_ωB97X-D3(BJ)": {"parts": [{"part": "Ni", "count": 1, "Hirshfeld_charge_e": 0.14, "Hirshfeld_spin": 0.89}, {"part": "EtCp", "count": 1, "distances_Å": {"Ni–C": [2.102, 2.288, 2.307, 2.642, 2.654]}, "Hirshfeld_charge_e": -0.57, "Hirshfeld_spin": 0.06}, {"part": "EtCp", "count": 1, "distances_Å": {"Ni–C": [2.075, 2.328, 2.461, 2.85, 2.915]}, "Hirshfeld_charge_e": -0.57, "Hirshfeld_spin": 0.05}], "angles_degrees": {"EtCp–Ni–EtCp": [178]}, "zero_point_energy_eV": 7.583, "atoms_Å": "Ni 0.000 0.000 0.000; C -0.063 2.151 0.777; C 1.242 1.594 0.578; C 2.251 1.302 1.664; C 3.089 0.046 1.419; C 1.467 1.570 -0.838; C 0.345 2.174 -1.482; C -0.593 2.527 -0.494; H -0.524 2.338 1.750; H 1.713 1.201 2.621; H 2.926 2.173 1.785; H 3.661 0.128 0.480; H 2.436 -0.836 1.326; H 3.809 -0.126 2.239; H 2.380 1.231 -1.332; H 0.209 2.271 -2.562; H -1.586 2.948 -0.671; C -1.515 -1.596 0.759; C -0.596 -2.276 1.608; C -0.666 -2.320 3.113; C -0.003 -1.108 3.783; C 0.455 -2.764 0.806; C 0.216 -2.390 -0.544; C -1.036 -1.697 -0.593; H -2.474 -1.173 1.069; H -1.723 -2.376 3.435; H -0.184 -3.245 3.479; H -0.461 -0.173 3.423; H 1.067 -1.063 3.525; H -0.093 -1.143 4.885; H 1.344 -3.285 1.177; H 0.831 -2.655 -1.407; H -1.595 -1.440 -1.496"}}], "notes_on_the_results": {"doubts": ["In the reference determinant of B2GP-PLYP-D3(BJ), Ni(EtCp)2⁺ is a mixture of spins (⟨S²⟩ is 1.24, against 0.75 for a pure doublet), which makes B2GP-PLYP-D3(BJ) less sure.", "The methods disagree on the spin of Ni(EtCp)⁺: the singlet is lower in B2GP-PLYP-D3(BJ), by up to 0.13 eV. The relaxed Ni(EtCp)⁺ is taken as the triplet in every method.", "The singlet of Ni(EtCp)⁻ lies too close to its triplet to be sure of its spin.", "The methods disagree on the spin of EtCp⁺: the singlet is lower in ωB97M-V, by up to 0.08 eV. The relaxed EtCp⁺ is taken as the triplet in every method.", "In the reference determinant of B2GP-PLYP-D3(BJ), Ni(EtCp)2⁺ at the neutral's structure is a mixture of spins (⟨S²⟩ is 1.41, against 0.75 for a pure doublet), which makes B2GP-PLYP-D3(BJ) less sure."]}, "run_times": ["ωB97X-D3(BJ) relaxations of a neutral species, with its vibrations, and its single points in four functionals and with spin–orbit coupling, and its ions at that structure, its Hartree–Fock orbitals and its dipole in small fields, in PySCF (33 atoms): 7,135 s on 16 vCPUs (AMD EPYC).", "search over the ions' shapes, conformers and spins, with the learned potential OrbMol-v2, 3 runs (16 to 33 atoms): 123 to 298 s each on 4 vCPUs (AMD EPYC, Intel Xeon).", "ωB97X-D3(BJ) relaxations of a cation, with its vibrations, and its single points in four functionals and with spin–orbit coupling, in PySCF (33 atoms): 5,255 s on 16 vCPUs (AMD EPYC).", "ωB97X-D3(BJ) relaxations of an anion, with its vibrations, and its single points in four functionals and with spin–orbit coupling, in PySCF (33 atoms): 12,678 s on 16 vCPUs (AMD EPYC).", "ωB97X-D3(BJ) relaxations of a neutral species, with its vibrations, and its single points in four functionals and with spin–orbit coupling, and its ions at that structure, its Hartree–Fock orbitals and its dipole in small fields, in PySCF, 2 runs (16 to 17 atoms): 939 to 2,854 s each on 8 vCPUs (AMD EPYC).", "ωB97X-D3(BJ) relaxations of a cation, with its vibrations, and its single points in four functionals and with spin–orbit coupling, in PySCF, 2 runs (16 to 17 atoms): 622 to 2,034 s each on 8 vCPUs (AMD EPYC).", "ωB97X-D3(BJ) relaxations of an anion, with its vibrations, and its single points in four functionals and with spin–orbit coupling, in PySCF, 2 runs (16 to 17 atoms): 391 to 4,070 s each on 8 vCPUs (Intel Xeon)."]}